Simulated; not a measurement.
{"formula": "Cs3CeHo2Te6", "space_group": "C2/m", "property": "effective masses", "method": {"name": "r²SCAN+rVV10 without spin–orbit coupling or phonons, as the bare bands' conductivity masses, averaged over each edge's carriers at 300 K", "program": "Our DFT code and BoltzTraP2 26.3.1"}, "notes": ["A carrier's mass is the harmonic mean over directions.", "The distance to the next band is the least at one k-point, among the states within 0.1 eV of the edge.", "The masses are averaged over magnetic domains.", "Spin–orbit coupling on its heavy atoms can change the masses markedly.", "Real 4f levels, which are left out, can lie within the gap, and then take the place of a band edge.", "The moments are held in their order, which a real crystal may have lost at 300 K. Another order, even of nearly the same energy, can halve or double a heavy mass.", "Values are capped at 50 mₑ. A heavier mass is only rough, and the interpolation's noise can make it far too light.", "The remaining notes are on the crystal's structure and ground state.", "Ho is calculated as trivalent, with its 4f electrons held in the core, so their moment and levels are left out. Its PAW file is pslibrary's, regenerated with an added f projector that was set by agreement with VASP.", "r²SCAN leaves the 4f electron of trivalent Ce at the Fermi level, which can make an insulator a metal. A partly filled 4f shell has several states in r²SCAN, and a calculation can end in one that is up to 0.1 eV per atom above the lowest.", "The ground state leaves out spin–orbit coupling, which may narrow its gap.", "r²SCAN+rVV10 can choose the wrong magnetic order, or give one to a crystal that really has none."], "caution": "Some of these results are doubtful; see the notes after them.", "values": {"electron_mass_mₑ": 4.3, "electron_masses_by_direction_mₑ": {"at 9° from a": 4.0, "along b": 4.5, "at 9° from the normal to the ab plane": 4.5}, "electron_density_of_states_mass_mₑ": 3.9, "effective_density_of_conduction_states_at_300_K_per_cm3": 2e+20, "distance_to_the_next_conduction_band_of_its_spin_eV": 0.0, "hole_mass_mₑ": "over 50", "hole_masses_by_direction_mₑ": {"at 7° from a": "over 50", "along b": "over 50", "at 7° from the normal to the ab plane": "over 50"}, "hole_density_of_states_mass_mₑ": 18, "effective_density_of_valence_states_at_300_K_per_cm3": 1.9e+21, "distance_to_the_next_valence_band_of_its_spin_eV": 0.69}, "structure": {"cell": {"a": 7.871, "b": 13.634, "c": 9.232, "beta": 106.52}, "sites": [["Cs", "2a", 0, 0, 0], ["Cs", "4g", 0, 0.3371, 0], ["Ce", "2d", 0, 0.5, 0.5], ["Ho", "4h", 0, 0.1671, 0.5], ["Te", "4i", 0.2196, 0, 0.6911], ["Te", "8j", 0.2364, 0.328, 0.6929]], "relaxed_in": "r²SCAN+rVV10", "starting_structure": "a calculated one from the Alexandria database"}, "ground_state": {"method": "r²SCAN+rVV10", "program": "our DFT code", "energy_above_hull_meV_per_atom": 4, "magnetic_order_without_the_4f_moments_of_Ho": "antiferromagnetic"}, "notes_on_the_results": {"notes": ["Holes: 4200 mₑ at 7° from a, 6600 along b and 15000 at 7° from the normal to the ab plane, with a harmonic mean of 6600. Their density-of-states mass, with all bands and valleys, is 18.1 mₑ. At the edge's own wavevector, the next band of its spin lies 1.19 eV lower. Among the states within 0.1 eV of the edge, that vertical distance falls to about 0.69 eV.", "HSE06 puts a band edge in another valley, so the masses may differ from these.", "The gap of these bands, 1.00 eV, is well under HSE06's, 2.01, so their edges may be other states than the real ones, or have other shapes.", "The conduction band may be cerium's 4f, which r²SCAN misplaces.", "The magnetic cell is twice as large as the crystal's primitive cell. That folds the bands, so the next band can be the same one, brought from another wavevector.", "A check of the slopes at some points suggests that the interpolation makes the electrons about 10% too heavy.", "The remaining notes are on the crystal's structure and ground state.", "Beside the open 4f shell of trivalent Ce, the gap in r²SCAN+rVV10 usually opens at the 4f levels, and one of this size was typically a third of HSE06's in our tests."], "on_the_method": {"known_error": "We have no test on magnets or on bands as narrow as its electrons' and holes', whose masses depend strongly on the functional, and whose real carriers often hop as small polarons."}}, "run_times": {"this_property": ["Our DFT code, r²SCAN+rVV10 single point with band energies, 7 runs (24 atoms, 48 k-points, spin-polarised): from 65 s (bands at 1 k-point) to 5.3 min (bands at 320 k-points) on 16 vCPUs, summing to 25 min.", "BoltzTraP2, band interpolation and Boltzmann transport (24 atoms, 16 bands, 665 irreducible k-points): 33 s on 4 vCPUs (AMD EPYC).", "Together these used 6.7 vCPU-hours."]}}